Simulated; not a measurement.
{"formula": "SnSeS", "space_group": "C2/m", "property": "electric field gradients and quadrupole couplings", "method": {"name": "r²SCAN+rVV10", "program": "dft", "known_error": "In our tests on 74 crystals, 83 quadrupole couplings of various elements lay typically 10% from the measured ones, and within 25% four times in five, though small ones can be far off."}, "notes": ["The gradients are for atoms at rest. Vzz is the tensor's principal value of largest size. A coupling is the size of eQVzz/h, for the isotope's tabulated quadrupole moment Q (Stone, IAEA, INDC(NDS)-0833, 2021).", "Spin–orbit coupling is left out, which can move the gradients at and beside Sn. In our tests it moved some heavy elements' by next to nothing, and Bi's in Bi₂Se₃ by over half."], "caution": "The crystal's structure or ground state is in some doubt; see the notes after the results.", "structure": {"cell": {"a": 12.623, "b": 3.747, "c": 6.472, "beta": 100.68}, "sites": [["Sn", "4i", 0.2507, 0, 0.2469], ["Se", "4i", 0.3785, 0, 0.6308], ["S", "4i", 0.1337, 0, 0.876]], "relaxed_in": "r²SCAN+rVV10", "starting_structure": "a calculated one from the Alexandria database"}, "values": {"sites": {"Sn": {"Vzz_1e21_V_per_m2": 0.7, "asymmetry": 0.75}, "Se": {"Vzz_1e21_V_per_m2": -7.57, "asymmetry": 0.36}, "S": {"Vzz_1e21_V_per_m2": -5.67, "asymmetry": 0.14, "Vzz_axis": "at 57° to its shortest bond (to Sn)", "isotope": "33S", "quadrupole_coupling_size_MHz": 9.51, "highest_NQR_line_MHz": 4.77}}}, "ground_state": {"method": "r²SCAN+rVV10", "program": "dft", "energy_above_hull_meV_per_atom": 9, "magnetic_order": "none"}, "notes_on_the_results": {"notes": ["By Löwdin's projections, S's p orbital along the axis of Vzz holds 1.65 electrons, and the two across it 1.46 each on average. These counts move charge from anions to cations, so they compare only between sites with like neighbours, and to about 0.03 electron. In our tests an imbalance of under 0.2 electron followed the gradient poorly.", "The remaining notes are on the crystal's structure and ground state.", "At its size, the gap in r²SCAN+rVV10 is typically 20 to 40% too narrow, by our tests, and can be under half the real one."]}, "run_times": {"this_property": ["r²SCAN+rVV10 single point with electric field gradients (6 atoms, 270 k-points): 10 s on 4 vCPUs (AMD EPYC).", "r²SCAN+rVV10 single point (6 atoms, 270 k-points): 14 s on 4 vCPUs (AMD EPYC).", "Together these used 96 vCPU-seconds."]}}